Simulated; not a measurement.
{"formula": "Ga4Sb3As", "space_group": "P-43m", "property": "point defect", "of": {"defect": "interstitial Sb"}, "method": {"name": "r²SCAN+rVV10 supercell at one k-point, searched from several starting structures in PBEsol, corrected for its size, and set against HSE06's band edges", "program": "VASP 6.6.1, with our DFT code for the band edges and the permittivity, and pydefect 0.10.1 for the correction", "known_error": "This sort of defect wasn't checked systematically, but donors' levels deeper than 0.1 eV were 0.4 eV from measured ones on average, and anion vacancies' 0.6 eV; formation energies were 0.5 eV off for Schottky and Frenkel pairs, nearly all in halides, and a like calculation of neutral oxygen vacancies was 0.8 eV off."}, "notes": ["Charges from +3 to −3 were calculated, in a supercell of 48 atoms whose images lie 10.4 Å apart. There, at one mean-value k-point, away from Γ, VASP relaxed 32 defect structures with PBEsol, and then, with r²SCAN+rVV10, the best at each charge that the defect held. A relaxation stops, often at its first step in the second functional, once it is predicted to gain under 4 meV more in the first or 8 meV in the second, and that gain is counted. One that runs out of steps may have up to 50 meV left. The size correction (after Kumagai and Oba) uses a static permittivity of 14.5, from our DFT code's perturbation theory with r²SCAN. That functional gives this crystal a direct gap of only 0.37 eV, so the permittivity is a rough one, from a coarse k-mesh that avoids the points of high symmetry.", "The remaining notes are on the crystal's structure and ground state.", "With spin–orbit coupling a gap in r²SCAN+rVV10 is usually too narrow, so it needn't be nearer the real one than the gap without."], "caution": "Some of these results are doubtful; see the notes after them.", "structure": {"cell": {"a": 5.993}, "sites": [["Ga", "4e", 0.241, 0.241, 0.241], ["Sb", "3c", 0, 0.5, 0.5], ["As", "1a", 0, 0, 0]], "relaxed_in": "r²SCAN+rVV10", "starting_structure": "an ordered model of a disordered alloy, made by putting other elements into a structure from the Materials Project or the Crystallography Open Database and relaxing it with the learned potential PET-OMat"}, "values": {"host_band_gap_eV": 0.47, "stable_charges": [3, 0, -1], "further_charges_may_be_stable": true, "transition_levels": [{"charges": "+3/0", "above_valence_band_eV": 0.02, "below_conduction_band_eV": 0.45}, {"charges": "0/-1", "above_valence_band_eV": 0.44, "below_conduction_band_eV": 0.03}], "formation_energy_with_fermi_level_at_valence_band_top_eV": {"+3": 3.06, "+2": 3.35, "+1": 3.16, "0": 3.12, "-1": 3.56}, "formation_energy_with_fermi_level_in_mid_gap_eV": 3.12, "growth_for_these_energies": {"favours_the_defect": "most", "chemical_potentials_from_elements_at_0_K_eV": {"Sb": 0.0}, "in_equilibrium_with": ["the phases into which the crystal would decompose, in its place", "elemental Sb"]}, "opposite_growth": {"chemical_potentials_from_elements_at_0_K_eV": {"Sb": -0.41}, "in_equilibrium_with": ["the phases into which the crystal would decompose, in its place", "elemental Ga", "solid GaAs from the Materials Project"], "adds_to_formation_energy_eV": 0.41}, "unpaired_electrons": {"+3": 0, "0": 1, "-1": 0}, "capture_of_a_carrier": {"charge_before": 2, "captures": "hole", "zero_phonon_line_eV": 0.29, "relaxation_energy_eV": 0.07, "mean_phonon_energy_meV": null, "huang_rhys_factor": null, "classical_barrier_to_nonradiative_capture_eV": null, "emission_peak_if_radiative_eV": 0.22, "emission_width_at_300_K_eV": 0.14}}, "ground_state": {"method": "r²SCAN+rVV10", "program": "our DFT code", "energy_above_hull_meV_per_atom": 24, "magnetic_order": "none"}, "notes_on_the_results": {"notes": ["Aligned by the mean electrostatic potential, HSE06's valence-band top lies 0.14 eV below r²SCAN+rVV10's, and its conduction-band bottom 0.23 eV above r²SCAN+rVV10's, whose gap is 0.10 eV with the supercell's settings. Spin–orbit coupling is left out, and may narrow that gap by up to a few tenths of an eV. Unless it is said below, a deep level stays put while those edges move, so its depth changes by that edge's shift.", "The level (+3/0) takes more than one electron at once (negative U), and there the charge +2 lies 0.27 eV higher and +1 lies 0.06 eV higher.", "At a charge of −1, it has 1 As at 2.55 Å and 2 Ga at 2.56 to 2.59 Å, and one As atom has moved 1.5 Å away from it. At a charge of 0, with one unpaired electron and 43% of the atoms' spin on one Sb, it has 1 As at 2.52 Å and 2 Ga at 2.59 to 2.65 Å, and one As atom has moved 1.5 Å away from it. At a charge of +3, it has 4 Ga at 2.94 to 2.97 Å and 6 Sb at 3.02 to 3.06 Å.", "These energies put the crystal 24 meV per atom above its competing phases of other formulas, which is within the functional's error, so it is taken as level with them, which narrows the chemical potentials' range or fixes them.", "At a charge of +2 the defect can capture a hole from the valence-band top, which frees 0.29 eV. The atoms then move, by 2.0 amu^½ Å in mass-weighted distance, and give 0.07 eV to phonons, so the emission peaks at 0.22 eV. They relax too little within the cell for the phonons' energy to be told from noise, but by a classical estimate the band is 0.14 eV wide at half its height at 300 K. As it came, that energy is 19 meV, for a Huang–Rhys factor of 3.9, which is only for information. The two states' parabolas cross 0.17 eV up, which is the classical barrier to capture without light. Any error in HSE06's gap passes into these energies. This capture is at the level (+3/+2), 0.29 eV above the valence-band top and 0.18 eV below the conduction-band bottom. That isn't among the levels above, since the state at a charge of +2 misses being stable by 0.27 eV where it comes nearest. In that state, with one unpaired electron, it has 6 Sb at 2.93 to 3.09 Å and 4 Ga at 2.94 to 3.01 Å. With so little relaxation the barrier can't be told from noise either. In our tests in GaN, this method's emission peaks were 0.15 to 0.9 eV too low.", "That near the valence-band top, and at so high a charge, (+3/0) may not lie in the gap at all, given the error of the correction for the cell's size.", "The size correction reaches 1.7 eV, so the energy at a charge of +3 is less sure. The level (+3/0) lies inside r²SCAN's own valence band, and would leave the gap if it moved with that edge to HSE06's. The level (0/−1) lies inside r²SCAN's own conduction band, and would leave the gap if it moved with that edge to HSE06's. The level (0/−1) lies so near the conduction-band bottom that the charge −1 may not be stable. Each charge's spin was chosen in PBEsol, at a k-point that splits degenerate levels, so a higher one may be the true one. Only its likeliest places were calculated, so a lower one may have been missed. Only the nearest neighbours are listed, so longer bonds may be left out.", "The remaining notes are on the crystal's structure and ground state.", "In r²SCAN+rVV10, a gap as narrow as this crystal's is often half the real one, or less."]}, "run_times": {"this_property": ["Our DFT code, r²SCAN single point, 2 runs (8 atoms): 6 s (54 k-points) and 9 s (256 k-points) on 4 vCPUs (AMD EPYC).", "Our DFT code, r²SCAN single point with band energies, 4 runs (8 atoms): from 7 s (108 k-points, bands at 3 k-points) to 15 s (108 k-points, bands at 51 k-points) on 4 vCPUs (AMD EPYC), summing to 39 s.", "Our DFT code, HSE06 single point with band energies, 2 runs (8 atoms, 5×5×5 k-mesh): 58 s (bands at 3 k-points) and 59 s (bands at 1 k-point) on 16 vCPUs (AMD EPYC).", "Our DFT code, r²SCAN DFPT permittivity and Born charges with their ground state (8 atoms, 54 k-points): 1.9 min on 4 vCPUs (AMD EPYC).", "Our DFT code, r²SCAN DFPT Γ-point phonons with their ground state (8 atoms, 54 k-points): 10 min on 4 vCPUs (AMD EPYC).", "pydefect, finite-size charge corrections, 36 runs: 2 to 3 s each on 4 vCPUs, summing to 74 s.", "Its runs, timed or not, include those on the perfect crystal, and any on an element, but not those behind its hull of competing phases."]}}